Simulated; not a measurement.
{"formula": "Rb2Zn3AcF12", "space_group": "R-3m", "property": "band gap", "method": {"name": "HSE06, without phonons or spin–orbit coupling", "program": "dft", "known_error": "In our tests HSE06 and r²SCAN disagreed on which magnets are half-metals, as on Co₂MnSi and Co₂FeSi, and we have no test of one spin's gap against measurement."}, "notes": ["HSE06 exaggerates a metal's splitting of the spins, and can make a half-metal of one that really has no such gap, or no moments.", "The calculation keeps the crystal's symmetry, so it could miss a gap that needs orbitals or charges to order, or atoms to pair.", "The remaining notes are on the crystal's structure and ground state.", "Without a U, r²SCAN can turn an insulating oxide or halide with moments into a metal.", "r²SCAN can give a metal moments that are too large, or that the real one lacks, and can choose the wrong order."], "caution": "The crystal's structure or ground state is in some doubt; see the notes after the results.", "values": {"band_gap_eV": 0.0, "gap_of_one_spin_eV": 7.65, "sizes_of_the_largest_moments_within_atomic_spheres_μB": {"Zn": 0.1}}, "structure": {"cell": {"a": 7.597, "c": 16.571}, "sites": [["Rb", "6c", 0, 0, 0.3936], ["Zn", "9d", 0.5, 0, 0.5], ["Ac", "3a", 0, 0, 0], ["F", "18h", 0.1229, 0.8771, 0.1417], ["F", "18h", 0.1501, 0.8499, 0.7177]], "relaxed_in": "r²SCAN", "starting_structure": "a calculated one from the Alexandria database"}, "ground_state": {"method": "r²SCAN", "program": "dft", "energy_above_hull_meV_per_atom": 39, "band_gap_eV": 0.0, "band_gap_with_spin_orbit_eV": 0.0, "magnetic_order": "ferromagnetic", "kind_of_order_is_decided_in_this_method": false}, "notes_on_the_results": {"notes": ["It is a half-metal in HSE06: the majority spin has a gap of 7.65 eV, with the Fermi level about 0.7 eV above the gap's lower edge.", "In r²SCAN it is a half-metal too.", "The remaining notes are on the crystal's structure and ground state.", "The magnetic order is undecided, since a rougher run with opposed spins, which are slight within the atomic spheres, ended near or below parallel spins and wasn't followed up.", "The ground state's Fermi level lies less than 0.1 eV below a gap of about 5.8 eV, with 1 hole between them for every 18 atoms."]}, "run_times": {"this_property": ["HSE06 single point with band energies (18 atoms, 50 k-points, bands at 5 k-points, spin-polarised): 49 s on 32 vCPUs (Intel Xeon)."]}}